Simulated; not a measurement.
{"formula": "AgCrTiS4", "space_group": "P1", "property": "magnetic ground state among collinear orders", "method": {"name": "r²SCAN", "program": "dft", "known_error": "On insulators without a U in our tests, it told rightly whether a magnet has a net moment or is an antiferromagnet in 124 of 135, missed measured ordered moments by 0.4 μB on average, and gave an order to 9 of 22 that really have none. Its competing phases and elements may have used any of our builds. Put on one zero, their energies agreed within 0.13 meV per atom in nine of ten, but about one magnetic run in fifty ended in another state."}, "notes": ["The moments are spins alone, and a site's is that within a sphere whose radius is about 0.4 of its atom's shortest bond.", "A label such as Cr1 counts that element's sites, in the structure's order."], "caution": "Some of these results are doubtful; see the notes after them.", "structure": {"cell": {"a": 5.989, "b": 6.926, "c": 13.814, "alpha": 75.56, "beta": 89.68, "gamma": 89.92}, "sites": [["Ag", "1a", 0, 0, 0], ["Ag", "1a", 0.0165, 0.2492, 0.5216], ["Ag", "1a", 0.0259, 0.7312, 0.5247], ["Ag", "1a", 0.6638, 0.4871, 0.0281], ["Cr", "1a", 0.0127, 0.1263, 0.7561], ["Cr", "1a", 0.1612, 0.1255, 0.249], ["Cr", "1a", 0.1608, 0.6321, 0.2486], ["Cr", "1a", 0.5055, 0.3796, 0.7546], ["Ti", "1a", 0.0336, 0.6173, 0.7576], ["Ti", "1a", 0.5099, 0.9018, 0.7567], ["Ti", "1a", 0.6252, 0.8756, 0.2508], ["Ti", "1a", 0.6253, 0.3754, 0.2506], ["S", "1a", -0.0105, 0.3324, 0.3427], ["S", "1a", -0.0126, 0.8303, 0.3461], ["S", "1a", 0.1766, 0.8267, 0.8607], ["S", "1a", 0.1796, 0.3231, 0.8606], ["S", "1a", 0.3129, 0.4306, 0.1437], ["S", "1a", 0.321, 0.9321, 0.1416], ["S", "1a", 0.3429, 0.1852, 0.651], ["S", "1a", 0.3529, 0.6822, 0.6516], ["S", "1a", 0.4838, 0.0756, 0.3559], ["S", "1a", 0.4838, 0.5747, 0.3557], ["S", "1a", 0.6757, 0.5824, 0.8502], ["S", "1a", 0.6771, 0.0837, 0.8594], ["S", "1a", 0.8276, 0.1716, 0.1495], ["S", "1a", 0.8404, 0.4264, 0.6551], ["S", "1a", 0.8273, 0.6851, 0.1488], ["S", "1a", 0.8448, 0.9321, 0.6527]], "relaxed_in": "r²SCAN", "starting_structure": "a calculated one from the Alexandria database"}, "values": {"magnetic_order": "antiferromagnetic", "kind_of_order_is_decided_in_this_method": true, "net_moment_μB_per_formula_unit": 0.0, "site_moments_μB": {"Cr1": [2.7, -2.7], "Cr2": [2.64, -2.64], "Cr3": [2.65, -2.65], "Cr4": [2.66, -2.66], "Ti2": [0.03, -0.03], "Ti4": [0.05, -0.05], "S1": [0.05, -0.05], "S4": [0.04, -0.04], "S7": [0.04, -0.04], "S12": [0.04, -0.04], "S14": [0.04, -0.04]}, "list_of_orders": [{"order": "the ground state's order (spins opposed in none of the Cr1–Cr4 pairs at 3.43 Å, all of the Cr2–Cr3 pairs at 3.46 Å, none at 3.48 Å, all of the Cr1–Cr2 pairs at 6.86 Å and all at 7.04 Å)", "energy_meV_per_magnetic_atom": -2.2}, {"order": "spins opposed in none of the Cr1–Cr4 pairs at 3.43 Å, none of the Cr2–Cr3 pairs at 3.46 Å, all at 3.48 Å, all of the Cr1–Cr2 pairs at 6.86 Å and none at 7.04 Å", "energy_meV_per_magnetic_atom": -2.1}, {"order": "spins opposed in none of the Cr1–Cr4 pairs at 3.43 Å, all of the Cr2–Cr3 pairs at 3.46 Å, none at 3.48 Å, none of the Cr1–Cr2 pairs at 6.86 Å and all at 7.04 Å", "energy_meV_per_magnetic_atom": -2.1}, {"order": "parallel spins", "energy_meV_per_magnetic_atom": 0}, {"order": "spins opposed in all of the Cr1–Cr4 pairs at 3.43 Å, all of the Cr2–Cr3 pairs at 3.46 Å, none at 3.48 Å, none of the Cr1–Cr2 pairs at 6.86 Å and all at 7.04 Å", "energy_meV_per_magnetic_atom": 0.0}]}, "ground_state": {"method": "r²SCAN", "program": "dft", "energy_above_hull_meV_per_atom": 15}, "notes_on_the_results": {"notes": ["By their coarse meshes of k-points, the list's energies can be several meV off.", "Another structure of this formula, one from the Materials Project in space group I2_12_12_1, lies 11 meV per atom below the crystal.", "Spins are opposed in all of the Cr2–Cr3 pairs at 3.42 Å and in none of the Cr1–Cr4 pairs at 3.43 Å. The spins form (012) layers 1.3 to 2.7 Å apart, three up and three down.", "This is the lowest state found from 36 collinear starts. The list's distances and energies, per Cr, are from rougher runs with fewer k-points, on the structure relaxed from parallel spins. With the two compared states relaxed and with the full k-points, this state lies 3.4 meV per Cr below parallel spins. The list leaves out further states, from −1.9 up.", "Without a U, the gap in r²SCAN of a compound with moments on an open d shell can be several times too narrow."]}}